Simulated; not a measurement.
{"formula": "Ba2Sr2Y2Cu6O13", "space_group": "Fmm2", "property": "Bader charges", "method": {"name": "r²SCAN+U (U = 3 eV on Cu), with Bader's analysis of the density", "program": "our DFT code", "known_error": "In our tests on over 100 crystals, our DFT code's and VASP's mean charges of an element differed by 0.01 e in the median, and by about 0.3 e at most, in perchlorates, where our DFT code's match a calculation with all the electrons."}, "notes": ["Sites are numbered by element in the order of the structure's list, and are given only where an element's atoms differ by 0.05 e or more.", "A Bader charge is not an oxidation state: in a salt it's usually smaller, and in an alloy it also counts how the atoms share the space.", "Our own script averages the atoms' charges, and gives any maximum of the density on a bond between two like atoms of a non-metal or metalloid to those atoms.", "The remaining notes are on the crystal's structure and ground state.", "In our tests on ten oxides and oxychlorides of divalent Cu, the gap in r²SCAN with a U missed measured ones by 0.4 eV on average, and was from 1.0 too narrow to 0.4 too wide.", "r²SCAN+U can choose the wrong magnetic order, or give one to a crystal that really has none."], "values": {"mean_charges_e": {"Ba": 1.55, "Sr": 1.61, "Y": 2.24, "Cu": 1.02, "O": -1.3}, "charges_of_unlike_sites_e": {"Cu1": 0.85, "Cu2": 1.11, "Cu3": 1.1, "O1": -1.17, "O2": -1.33, "O3": -1.31, "O4": -1.32, "O5": -1.31, "O6": -1.32, "O7": -1.31, "O8": -1.3, "O9": -1.31}, "mean_basin_volumes_Å3": {"Ba": 23.0, "Sr": 17.1, "Y": 11.8, "Cu": 11.8, "O": 12.9}}, "structure": {"cell": {"a": 7.6, "b": 7.775, "c": 23.211}, "sites": [["Ba", "8d", 0.2432, 0, 0], ["Sr", "8d", 0.2447, 0, 0.1943], ["Y", "8d", 0.2498, 0, 0.8434], ["Cu", "8c", 0, 0.2397, 0.0988], ["Cu", "8c", 0, 0.2481, 0.7716], ["Cu", "8c", 0, 0.2489, 0.4138], ["O", "4a", 0, 0, 0.1096], ["O", "4a", 0, 0, 0.2781], ["O", "4a", 0, 0, 0.404], ["O", "4a", 0, 0, 0.7844], ["O", "4a", 0, 0, 0.9074], ["O", "8b", 0.25, 0.25, 0.2815], ["O", "8b", 0.25, 0.25, 0.4047], ["O", "8c", 0, 0.211, 0.6749], ["O", "8c", 0, 0.2329, 0.5208]], "relaxed_in": "r²SCAN+U (U = 3 eV on Cu)", "starting_structure": "a calculated one from the Materials Project"}, "ground_state": {"method": "r²SCAN+U", "program": "our DFT code", "energy_above_hull_meV_per_atom": 36, "magnetic_order": "antiferromagnetic"}, "run_times": {"this_property": ["Our DFT code, r²SCAN+U single point with Bader charges (25 atoms, 135 k-points, spin-polarised): 94 s on 16 vCPUs (AMD EPYC)."]}}